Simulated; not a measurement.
{"formula": "Zr4AuC2Bi", "space_group": "P-6m2", "property": "Mössbauer parameters", "of": {"nucleus": "197Au"}, "method": {"name": "r²SCAN", "program": "dft", "known_error": "Those of linear gold(I) were 11 to 38% too small, and those of square-planar gold(III) up to 1.9 mm/s off, most of all where the measured one is near zero."}, "notes": ["Spin–orbit coupling is left out, which can move the gradients at and beside Au and Bi. In our tests it moved some heavy elements' by next to nothing, and Bi's in Bi₂Se₃ by over half.", "The line was fitted to shifts from −1.47 to +2.45 mm/s, so one outside that range may be further off."], "values": {"sites": {"Au": {"isomer_shift_mm_per_s": null, "quadrupole_splitting_mm_per_s": -3.3, "Vzz_1e21_V_per_m2": -31.1, "asymmetry": 0, "Vzz_axis": "along c"}}}, "structure": {"cell": {"a": 3.399, "c": 14.286}, "sites": [["Zr", "2g", 0, 0, 0.3294], ["Zr", "2h", "1/3", "2/3", 0.1544], ["Au", "1a", 0, 0, 0], ["C", "2i", "2/3", "1/3", 0.2432], ["Bi", "1d", "1/3", "2/3", 0.5]], "relaxed_in": "r²SCAN", "starting_structure": "a calculated one from the Open Quantum Materials Database"}, "ground_state": {"method": "r²SCAN", "program": "dft", "energy_above_hull_meV_per_atom": 50, "magnetic_order": "none"}, "notes_on_the_results": {"notes": ["The parameters are for atoms at rest. Velocities are for the γ ray of 77.3 keV. The splitting has the sign of eQVzz, for the ground level's tabulated quadrupole moment Q of +547 mb (Stone, IAEA, INDC(NDS)-0833, 2021).", "At Au the isomer shift comes out as +6.51 mm/s.", "By Löwdin's projections in the DFT code, Au's d orbitals hold 9.60 electrons, and dxy + dx²−y² − (dxz + dyz)/2 − dz² is +0.06, with z along the axis of Vzz. These counts move charge from anions to cations, so they compare only between sites with like neighbours, and to about 0.03 electron. A positive imbalance makes Vzz more positive, but uneven p orbitals, which aren't counted, often outweigh it.", "The isomer shift is against a source in Pt, from the density at the nucleus by a straight line that is fitted to the measured shifts of 12 sites. It misses those by nearly a fifth of their range, so the shift isn't given as a value."]}, "run_times": {"this_property": ["r²SCAN single point with electric field gradients (8 atoms, 3,456 k-points): 62 s on 4 vCPUs (Intel Xeon).", "r²SCAN single point with electric field gradients on a coarser k-mesh as a check (8 atoms, 1,805 k-points): 27 s on 4 vCPUs (Intel Xeon).", "r²SCAN single point (8 atoms, 900 k-points): 36 s on 4 vCPUs (Intel Xeon).", "Together these used 8.3 vCPU-minutes."]}}